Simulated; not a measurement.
{"material": "amorphous Ti₀.₈Y₀.₂O₁.₉ on monolayer MoS₂", "family": "amorphous insulators on monolayer channels", "design": {"channel": "MoS2", "host": "Ti", "guest": "Y", "share": 0.2, "nitrogen": 0}, "what": "one periodic stack of amorphous Ti₀.₈Y₀.₂O₁.₉ and monolayer MoS₂, with two interfaces", "formula": "Mo12Ti32Y8H8O80S24", "method": "A stack is periodic, with one perfect trigonal prismatic sheet of 12 formula units between the two faces of a film of the insulator. The film was melted and quenched alone by the learned potential PET-MAD, with every mass set to 25 u, and four hydrogens on each face, which extra anions balance (two H₂O in an oxide). Restraints kept it within 21 Å, the anions apart, and each hydrogen on an anion near its face. That potential, with D3's dispersion, laid the sheet on the film and set the stack's height. Then r²SCAN+rVV10 relaxed its atoms for up to about eight steps at Γ, and r²SCAN at one other k-point lined up the sheet and the film's middle by the potentials at their atoms. The insulator's edges are medians over 6 cells of the glass alone, which PET-MAD quenched and r²SCAN relaxed. They are from PBE0 with 1/ε∞ of exact exchange, in one snapshot of PET-MAD's zero-point and 300 K vibrations. The sheet is cut from the 2H crystal, as r²SCAN+rVV10 relaxes that. Its edges are the free sheet's in HSE06, each moved as spin–orbit coupling moves r²SCAN's. The code is our DFT code, but for the crystal, the spin–orbit shifts and the glass's ε∞, which are VASP's.", "check_against_measurements": {"summary": "This method failed its check, against 20 barriers for holes by photoemission on MoS₂ and WS₂ of one or more layers. A change of insulator was 1.31 eV off (root mean square), where 0.5 was allowed and predicting no change gives 1.28. The values were 1.0 eV off, and the worst, one each of TiO₂ and ZnO, 2.5 eV. Three changes of channel on silica were 0.95 eV off, against 0.57. Six conduction edges by internal photoemission were from 0.4 eV too low to 1.4 eV too high. These figures are from before hydrogen was tethered to the anions in the melt. The channel's gap, which the barrier for electrons subtracts, is unchecked, as are the density, the permittivity and the bonds.", "properties": {}}, "caveats": ["The barriers rest on the dipoles of the film's faces, which the potential and the assumed amount of hydrogen set, and the standard errors leave that out. The potential feels no long-range field, and nothing keeps a film unpolarised. So a stack's barriers are for the film's middle, between faces whose own can differ by 2 eV. An insulator that is grown on a sheet may meet it quite differently, and its screening of the sheet's gap isn't included.", "A stack has a gap if r²SCAN gives it over 0.3 eV at its one k-point. The others are averaged in, and the mean is unsound if they are the majority.", "By our own rule, a cell is partly crystallised if its cations' strongest Bragg peak is over half a perfect crystal's. Glassy ones have 0.15 to 0.4 of it, and some lie between.", "The hybrid's gaps of these glasses can miss those of real films by about 2 eV either way. Silica's is 9.9 eV against a measured 8.9 (Afanas'ev and Stesmans, 2000).", "The quick quench leaves defects in some films, such as molecules of water, or silicon with under four anions."], "against_photoemission": "This very pair wasn't compared. In the check's TiO₂ on monolayer MoS₂, the barrier for holes is within 0.1 eV of one group's measured value. In the check's TiO₂ on multilayer MoS₂, the barrier for holes is 2.49 eV above one group's measured value. Those two groups' measurements conflict by about 2.5 eV, once the calculated change with thickness is allowed for. This design may miss by another amount.", "this_stack": {"electron_barrier_ev": 0.989, "hole_barrier_ev": 1.844, "r2scan_gap_at_one_k_point_ev": 2.059}, "mean_of_all_stacks": {"electron_barrier_ev": 1.047, "hole_barrier_ev": 1.788, "percent_with_a_gap": 100.0}, "partly_crystallised": false, "strongest_bragg_peak_of_the_cations": 0.182, "closest_pair_across_without_hydrogen": {"atoms": "S–O", "angstrom": 2.99}, "hydrogens_on_no_anion": 0, "oxygens_with_two_or_more_hydrogens": 1, "quench_ps": 14.4, "structure_from_learned_potential": {"lattice_angstrom": [[11.0, 0.0, 0.0], [-5.5, 9.526, 0.0], [0.0, 0.0, 24.27]], "sites_fractional": [["Mo", 0.1758, 0.6754, 0.0685], ["S", 0.8419, 0.3422, 0.0049], ["S", 0.8421, 0.3421, 0.1331], ["Mo", 0.3432, 0.0081, 0.0683], ["S", 0.0085, 0.6742, 0.0045], ["S", 0.0093, 0.6754, 0.1326], ["Mo", 0.1768, 0.1748, 0.0688], ["S", 0.8417, 0.8413, 0.0049], ["S", 0.8424, 0.841, 0.1323], ["Mo", 0.3432, 0.5078, 0.0688], ["S", 0.0086, 0.174, 0.0057], ["S", 0.0095, 0.176, 0.1325], ["Mo", 0.5085, 0.8409, 0.0688], ["S", 0.1754, 0.5079, 0.005], ["S", 0.1756, 0.5086, 0.1324], ["Mo", 0.5102, 0.3416, 0.0694], ["S", 0.1767, 0.0088, 0.0044], ["S", 0.1775, 0.0082, 0.1321], ["Mo", 0.6754, 0.6739, 0.0689], ["S", 0.3449, 0.3415, 0.0056], ["S", 0.3427, 0.3415, 0.1331], ["Mo", 0.8417, 0.0077, 0.0691], ["S", 0.5093, 0.6746, 0.0047], ["S", 0.509, 0.6747, 0.1329], ["Mo", 0.6756, 0.1751, 0.0689], ["S", 0.3427, 0.8414, 0.0044], ["S", 0.3421, 0.8419, 0.1326], ["Mo", 0.8418, 0.5082, 0.0689], ["S", 0.5097, 0.1756, 0.0047], ["S", 0.5087, 0.1741, 0.133], ["Mo", 0.0097, 0.8416, 0.0683], ["S", 0.6755, 0.508, 0.005], ["S", 0.6761, 0.5086, 0.1331], ["Mo", 0.0079, 0.3415, 0.0687], ["S", 0.6752, 0.0075, 0.0052], ["S", 0.6753, 0.0083, 0.133], ["O", 0.4017, 0.1617, 0.548], ["O", 0.471, 0.3271, 0.7464], ["O", 0.3307, 0.8169, 0.358], ["Ti", 0.7783, 0.161, 0.3194], ["O", 0.5072, 0.034, 0.6028], ["Ti", 0.8314, 0.6656, 0.7299], ["O", 0.1359, 0.0302, 0.5235], ["Ti", 0.6305, 0.0943, 0.4417], ["Y", 0.9288, 0.9435, 0.4001], ["O", 0.8144, 0.9509, 0.6963], ["O", 0.135, 0.2316, 0.5614], ["Ti", 0.8179, 0.1191, 0.6703], ["O", 0.8557, 0.0193, 0.3306], ["O", 0.5764, 0.9607, 0.5051], ["O", 0.3089, 0.2046, 0.4385], ["Ti", 0.2321, 0.6273, 0.6376], ["Ti", 0.3434, 0.0498, 0.6082], ["Ti", 0.8238, 0.405, 0.6512], ["Ti", 0.0113, 0.1279, 0.2915], ["Ti", 0.7032, 0.1105, 0.5561], ["O", 0.3193, 0.8135, 0.6762], ["O", 0.6048, 0.4808, 0.3357], ["Ti", 0.9637, 0.2792, 0.4508], ["Ti", 0.7108, 0.7003, 0.4906], ["O", 0.0947, 0.39, 0.3981], ["Ti", 0.5538, 0.5888, 0.3762], ["O", 0.4047, 0.7523, 0.589], ["O", 0.3142, 0.9249, 0.4658], ["Ti", 0.9734, 0.0483, 0.5311], ["O", 0.9911, 0.6216, 0.3704], ["O", 0.4438, 0.401, 0.5392], ["O", 0.9083, 0.9442, 0.5932], ["O", 0.013, 0.2243, 0.6618], ["O", 0.0712, 0.8754, 0.325], ["O", 0.8703, 0.8294, 0.78], ["O", 0.2577, 0.879, 0.564], ["O", 0.9978, 0.7476, 0.5573], ["O", 0.8417, 0.1805, 0.8969], ["O", 0.9351, 0.2377, 0.2751], ["O", 0.7799, 0.701, 0.4062], ["O", 0.5282, 0.1385, 0.3989], ["O", 0.2095, 0.5496, 0.7044], ["Ti", 0.0101, 0.5626, 0.5428], ["O", 0.0293, 0.1474, 0.4484], ["Ti", 0.0143, 0.7684, 0.631], ["O", 0.3914, 0.0754, 0.6984], ["O", 0.0903, 0.9039, 0.4283], ["O", 0.8023, 0.4909, 0.7225], ["O", 0.1552, 0.5409, 0.5668], ["Ti", 0.0208, 0.0058, 0.7997], ["O", 0.2511, 0.3825, 0.4778], ["O", 0.4923, 0.7439, 0.7802], ["O", 0.5669, 0.7594, 0.6754], ["O", 0.5428, 0.6262, 0.4549], ["O", 0.8058, 0.1957, 0.4037], ["O", 0.064, 0.0305, 0.8742], ["O", 0.6429, 0.7061, 0.5635], ["O", 0.0361, 0.7578, 0.7228], ["Ti", 0.6936, 0.8351, 0.7526], ["O", 0.6093, 0.9355, 0.405], ["Y", 0.3831, 0.5635, 0.5346], ["Ti", 0.137, 0.8704, 0.4971], ["O", 0.3167, 0.4877, 0.6261], ["O", 0.3669, 0.455, 0.3731], ["Y", 0.6195, 0.3668, 0.5493], ["O", 0.6222, 0.0325, 0.7039], ["O", 0.5446, 0.7169, 0.3331], ["O", 0.2917, 0.8511, 0.7881], ["Ti", 0.7341, 0.8192, 0.6236], ["O", 0.0182, 0.4066, 0.8354], ["Ti", 0.8636, 0.5885, 0.4224], ["Ti", 0.2892, 0.2385, 0.5126], ["O", 0.0331, 0.0161, 0.2404], ["Ti", 0.2254, 0.8902, 0.7266], ["O", 0.758, 0.568, 0.4981], ["Ti", 0.2234, 0.3088, 0.4072], ["Y", 0.0613, 0.35, 0.7473], ["O", 0.7371, 0.9649, 0.807], ["O", 0.8607, 0.1382, 0.5186], ["Y", 0.2923, 0.0184, 0.3838], ["Y", 0.4179, 0.5403, 0.7274], ["O", 0.009, 0.151, 0.7844], ["Ti", 0.3896, 0.8516, 0.523], ["O", 0.6521, 0.64, 0.7449], ["Ti", 0.3134, 0.1963, 0.7176], ["O", 0.7272, 0.2941, 0.3094], ["O", 0.3026, 0.2052, 0.6381], ["O", 0.8419, 0.2836, 0.711], ["O", 0.8498, 0.8903, 0.4862], ["O", 0.1609, 0.9357, 0.6482], ["O", 0.1835, 0.0346, 0.7611], ["Ti", 0.3952, 0.7925, 0.829], ["Ti", 0.5133, 0.8644, 0.3433], ["O", 0.9671, 0.4203, 0.4893], ["O", 0.2714, 0.4598, 0.8006], ["Ti", 0.6912, 0.0707, 0.8502], ["O", 0.2916, 0.6534, 0.8783], ["Ti", 0.1984, 0.4649, 0.8635], ["Y", 0.1759, 0.6268, 0.4095], ["O", 0.8404, 0.4662, 0.5782], ["O", 0.6146, 0.012, 0.2956], ["O", 0.7276, 0.4107, 0.4121], ["O", 0.2377, 0.3151, 0.7129], ["O", 0.8261, 0.7139, 0.6554], ["O", 0.6618, 0.1909, 0.8152], ["O", 0.1851, 0.3255, 0.9077], ["Y", 0.6111, 0.2316, 0.7356], ["Ti", 0.5083, 0.8978, 0.6538], ["O", 0.5156, 0.9322, 0.873], ["Ti", 0.6108, 0.3219, 0.3523], ["O", 0.8028, 0.2339, 0.6127], ["O", 0.6952, 0.9708, 0.6106], ["O", 0.0473, 0.668, 0.4731], ["O", 0.1379, 0.1643, 0.3463], ["O", 0.0442, 0.6131, 0.6371], ["O", 0.6418, 0.3319, 0.6443], ["O", 0.4166, 0.1995, 0.3237], ["O", 0.6677, 0.217, 0.5062], ["Ti", 0.1956, 0.296, 0.6323], ["O", 0.3278, 0.6963, 0.481], ["H", 0.0367, 0.7744, 0.3333], ["H", 0.9676, 0.968, 0.2108], ["H", 0.0575, 0.8896, 0.2863], ["H", 0.3768, 0.2486, 0.305], ["H", 0.9074, 0.1519, 0.9084], ["H", 0.079, 0.9663, 0.8965], ["H", 0.1637, 0.232, 0.8963], ["H", 0.9418, 0.331, 0.8574]]}, "structure_after_r2scan": {"lattice_angstrom": [[11.0, 0.0, 0.0], [-5.5, 9.526, 0.0], [0.0, 0.0, 24.27]], "sites_fractional": [["Mo", 0.184, 0.67, 0.0719], ["S", 0.8501, 0.3371, 0.0075], ["S", 0.8505, 0.3362, 0.1363], ["Mo", 0.3512, 0.0025, 0.0715], ["S", 0.0172, 0.6692, 0.0074], ["S", 0.0174, 0.6701, 0.1363], ["Mo", 0.184, 0.1693, 0.0715], ["S", 0.8498, 0.8357, 0.0075], ["S", 0.8499, 0.8352, 0.1355], ["Mo", 0.3501, 0.5021, 0.0716], ["S", 0.016, 0.1686, 0.0077], ["S", 0.0175, 0.171, 0.1356], ["Mo", 0.5169, 0.8355, 0.0719], ["S", 0.1836, 0.5038, 0.0076], ["S", 0.1835, 0.5026, 0.136], ["Mo", 0.5174, 0.3356, 0.0722], ["S", 0.1843, 0.0026, 0.0071], ["S", 0.1851, 0.0028, 0.1356], ["Mo", 0.6827, 0.6683, 0.0718], ["S", 0.3519, 0.3358, 0.0078], ["S", 0.3499, 0.3354, 0.1363], ["Mo", 0.8499, 0.0027, 0.0719], ["S", 0.5166, 0.6688, 0.0072], ["S", 0.5162, 0.6685, 0.1361], ["Mo", 0.6842, 0.1695, 0.0718], ["S", 0.3507, 0.8356, 0.0072], ["S", 0.3508, 0.8364, 0.1363], ["Mo", 0.8504, 0.503, 0.0721], ["S", 0.5179, 0.1697, 0.0073], ["S", 0.5173, 0.1686, 0.1363], ["Mo", 0.0176, 0.8361, 0.0716], ["S", 0.6834, 0.5021, 0.0076], ["S", 0.6835, 0.5024, 0.1365], ["Mo", 0.0166, 0.3365, 0.0715], ["S", 0.6831, 0.002, 0.0076], ["S", 0.6835, 0.0026, 0.1364], ["O", 0.3989, 0.1641, 0.5477], ["O", 0.4699, 0.3305, 0.7451], ["O", 0.3272, 0.819, 0.3564], ["Ti", 0.7729, 0.1624, 0.3187], ["O", 0.5071, 0.0375, 0.6021], ["Ti", 0.8318, 0.6683, 0.7304], ["O", 0.1345, 0.0323, 0.5209], ["Ti", 0.6263, 0.0976, 0.4407], ["Y", 0.9274, 0.9422, 0.3983], ["O", 0.8129, 0.953, 0.6943], ["O", 0.1328, 0.2316, 0.5601], ["Ti", 0.8143, 0.1215, 0.6697], ["O", 0.8523, 0.0245, 0.3313], ["O", 0.5753, 0.9617, 0.5041], ["O", 0.3058, 0.2066, 0.4362], ["Ti", 0.2299, 0.6285, 0.6365], ["Ti", 0.3424, 0.0511, 0.6075], ["Ti", 0.8194, 0.4057, 0.6505], ["Ti", 0.0051, 0.1293, 0.2903], ["Ti", 0.6996, 0.1097, 0.5554], ["O", 0.3186, 0.8156, 0.6745], ["O", 0.5995, 0.482, 0.334], ["Ti", 0.9604, 0.2799, 0.4494], ["Ti", 0.7103, 0.703, 0.4906], ["O", 0.0915, 0.3913, 0.3974], ["Ti", 0.553, 0.5921, 0.3756], ["O", 0.4039, 0.7545, 0.5876], ["O", 0.3149, 0.9278, 0.4644], ["Ti", 0.9733, 0.0524, 0.5295], ["O", 0.987, 0.6195, 0.3698], ["O", 0.4435, 0.4035, 0.537], ["O", 0.9074, 0.9468, 0.5915], ["O", 0.0108, 0.2257, 0.6611], ["O", 0.0676, 0.8771, 0.3237], ["O", 0.8686, 0.8368, 0.7792], ["O", 0.2579, 0.8819, 0.5625], ["O", 0.9979, 0.7492, 0.5562], ["O", 0.8414, 0.1796, 0.8964], ["O", 0.9292, 0.2393, 0.2742], ["O", 0.7782, 0.7013, 0.4043], ["O", 0.5248, 0.1412, 0.3971], ["O", 0.2092, 0.5513, 0.7034], ["Ti", 0.0058, 0.5635, 0.5402], ["O", 0.0257, 0.1483, 0.4466], ["Ti", 0.0134, 0.7677, 0.6303], ["O", 0.3894, 0.0774, 0.6983], ["O", 0.0906, 0.9065, 0.4268], ["O", 0.7996, 0.4927, 0.721], ["O", 0.1533, 0.5478, 0.5645], ["Ti", 0.0223, 0.0085, 0.8003], ["O", 0.247, 0.3822, 0.477], ["O", 0.4924, 0.7436, 0.7801], ["O", 0.566, 0.7612, 0.6748], ["O", 0.5432, 0.6292, 0.4542], ["O", 0.8023, 0.1991, 0.4028], ["O", 0.0612, 0.0356, 0.8754], ["O", 0.6428, 0.7073, 0.5631], ["O", 0.0359, 0.7611, 0.7248], ["Ti", 0.6929, 0.8391, 0.7518], ["O", 0.604, 0.9386, 0.4035], ["Y", 0.3815, 0.5648, 0.5333], ["Ti", 0.1367, 0.8717, 0.4959], ["O", 0.311, 0.4876, 0.6234], ["O", 0.3644, 0.4617, 0.3733], ["Y", 0.6175, 0.3683, 0.5485], ["O", 0.6203, 0.0339, 0.7025], ["O", 0.5461, 0.7214, 0.3325], ["O", 0.2946, 0.8526, 0.7871], ["Ti", 0.7367, 0.8226, 0.6232], ["O", 0.0174, 0.4056, 0.8346], ["Ti", 0.8586, 0.5878, 0.4216], ["Ti", 0.2871, 0.2402, 0.5107], ["O", 0.0202, 0.007, 0.242], ["Ti", 0.2255, 0.8925, 0.7267], ["O", 0.7601, 0.5718, 0.4973], ["Ti", 0.2217, 0.3106, 0.4055], ["Y", 0.0613, 0.3524, 0.7465], ["O", 0.7347, 0.9744, 0.8036], ["O", 0.8595, 0.1405, 0.5184], ["Y", 0.2902, 0.0159, 0.3813], ["Y", 0.4195, 0.5415, 0.7273], ["O", 0.0105, 0.1523, 0.7831], ["Ti", 0.3875, 0.8518, 0.5209], ["O", 0.6532, 0.6433, 0.7446], ["Ti", 0.3111, 0.1983, 0.7174], ["O", 0.7228, 0.297, 0.3089], ["O", 0.2974, 0.2035, 0.6381], ["O", 0.8399, 0.2851, 0.7106], ["O", 0.8495, 0.8915, 0.4844], ["O", 0.1599, 0.9347, 0.6477], ["O", 0.1841, 0.0366, 0.761], ["Ti", 0.3957, 0.7922, 0.829], ["Ti", 0.51, 0.8661, 0.3416], ["O", 0.9587, 0.421, 0.4874], ["O", 0.2711, 0.4598, 0.8001], ["Ti", 0.6881, 0.0732, 0.8501], ["O", 0.2887, 0.6538, 0.8777], ["Ti", 0.1982, 0.4656, 0.863], ["Y", 0.1734, 0.6273, 0.4071], ["O", 0.8377, 0.4701, 0.5783], ["O", 0.6106, 0.0131, 0.2939], ["O", 0.7191, 0.4107, 0.4117], ["O", 0.2376, 0.3197, 0.7115], ["O", 0.8276, 0.7183, 0.6557], ["O", 0.6564, 0.1925, 0.8154], ["O", 0.186, 0.3298, 0.9092], ["Y", 0.6088, 0.2335, 0.7352], ["Ti", 0.5071, 0.8968, 0.6524], ["O", 0.5155, 0.9309, 0.8733], ["Ti", 0.6047, 0.323, 0.3509], ["O", 0.7996, 0.2352, 0.6121], ["O", 0.6926, 0.9711, 0.609], ["O", 0.0482, 0.6718, 0.4715], ["O", 0.1353, 0.171, 0.3438], ["O", 0.0429, 0.6151, 0.6384], ["O", 0.6368, 0.3315, 0.6435], ["O", 0.4103, 0.1982, 0.3219], ["O", 0.6634, 0.2173, 0.5053], ["Ti", 0.1922, 0.2961, 0.6317], ["O", 0.3256, 0.6965, 0.4789], ["H", 0.0331, 0.7762, 0.3308], ["H", 0.954, 0.954, 0.2131], ["H", 0.052, 0.8946, 0.2854], ["H", 0.369, 0.2468, 0.3038], ["H", 0.9038, 0.1471, 0.9091], ["H", 0.0735, 0.9725, 0.8993], ["H", 0.1626, 0.2349, 0.8984], ["H", 0.9431, 0.3292, 0.8572]]}, "definitions": "The barrier for holes is the channel's valence edge less the insulator's, and that for electrons is the insulator's conduction edge less the channel's. By our own rule, the glass's valence edge passes over one filled level for every 20 anions, which in oxides usually puts it 0.2 to 0.7 eV under the highest, and with nitrogen can put it further. Its conduction edge passes over up to as many empty levels that are spread over fewer than ten atoms.", "run_times": ["r²SCAN and HSE06 on the channel in our DFT code, 2 runs (3 to 12 atoms): 8 to 30 s each on 16 vCPUs (AMD EPYC, Intel Xeon).", "melt, quench and vibrations of the glass with PET-MAD, 6 runs (116 atoms): 1,840 to 1,941 s each on 4 vCPUs (AMD EPYC).", "r²SCAN relaxation of the glass in our DFT code, 6 runs (116 atoms): 172 to 366 s each on 16 vCPUs (AMD EPYC).", "levels of the glass in our DFT code, once with HSE06 and twice with dielectric-dependent PBE0, 6 runs (116 atoms): 298 to 775 s each on 16 vCPUs (AMD EPYC, Intel Xeon).", "melt and quench of the film with PET-MAD, 16 runs (128 atoms): 1,854 to 2,181 s each on 4 vCPUs (AMD EPYC).", "relaxation of the sheet on the film with PET-MAD and D3, 16 runs (164 atoms): 467 to 1,077 s each on 4 vCPUs (AMD EPYC).", "r²SCAN+rVV10 relaxation of the stack in our DFT code, 16 runs (164 atoms): 61 to 167 s each on 16 vCPUs (AMD EPYC, Intel Xeon)."]}